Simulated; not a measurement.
{"formula": "LaMg2CrN4", "space_group": "Pmn2_1", "property": "band gap", "method": {"name": "HSE06, without phonons or spin–orbit coupling", "program": "dft", "known_error": "In our tests on 44 magnetic insulators of 3d metals, HSE06 missed the measured gap, mostly an edge of absorption, by 0.7 eV on average, and was usually too wide."}, "notes": ["The least direct gap is taken within one spin.", "HSE06's band edges were sought on its k-mesh, at points where the ground state's bands lie at or near their edges, and where its own levels pointed to a narrower gap. So a place that symmetry doesn't fix is usually taken from those bands, and is only rough.", "HSE06 can open a false gap in a magnetic chalcogenide, pnictide or intermetallic compound of V, Cr, Fe, Co or Ni that is really a metal, or make a real gap far too wide: in one of our tests three times the measured one.", "Coordinates of k are in the reciprocal axes of the conventional cell.", "The remaining notes are on the crystal's structure and ground state.", "r²SCAN can choose the wrong magnetic order, or give one to a crystal that really has none."], "caution": "The crystal's structure or ground state is in some doubt; see the notes after the results.", "values": {"band_gap_eV": 1.68, "gap_type": "indirect", "valence_top_at": "zone-boundary point k = (0, 0, 0.5)", "conduction_bottom_at": "zone-boundary point k = (0.5, 0.5, 0.5)", "least_direct_gap_eV": 1.91, "least_direct_gap_at": "near k = (0, 0.31, 0.36)", "sizes_of_the_largest_moments_within_atomic_spheres_μB": {"Cr": 0.87}}, "structure": {"cell": {"a": 7.091, "b": 5.782, "c": 5.413}, "sites": [["La", "2a", 0, 0.1503, 0], ["Mg", "4b", 0.2448, 0.3374, 0.4846], ["Cr", "2a", 0, 0.805, 0.4766], ["N", "2a", 0, 0.1183, 0.5187], ["N", "2a", 0, 0.766, 0.1504], ["N", "4b", 0.2047, 0.6733, 0.6063]], "relaxed_in": "r²SCAN", "starting_structure": "a calculated one from the Alexandria database"}, "ground_state": {"method": "r²SCAN", "program": "dft", "energy_above_hull_meV_per_atom": 80, "band_gap_eV": 0.15, "magnetic_order": "ferromagnetic"}, "notes_on_the_results": {"notes": ["Both edges belong to the majority spin.", "The remaining notes are on the crystal's structure and ground state.", "Calculated moments can open a gap as narrow as this crystal's in one that is really a metal, as r²SCAN's do in TaSe₂, though a real gap may also be wider."]}, "run_times": {"this_property": ["HSE06 single point with band energies, 4 runs (16 atoms, 36 k-points, spin-polarised): from 44 s (bands at 9 k-points) to 66 s (bands at 13 k-points) on 16 vCPUs (AMD EPYC), summing to 3.7 min."]}}